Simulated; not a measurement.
{"formula": "KHgNbBr6", "space_group": "P-31c", "property": "relaxed structure and formation energy", "method": {"name": "r²SCAN+rVV10", "program": "our DFT code"}, "notes": ["The values with spin–orbit coupling rest on a further run, with no atom moved. All the others leave it out. In our tests on six compounds, our DFT code and VASP differed by 0.01 eV per atom on average in the coupling's effect on the formation energy.", "The hull is built from a list of measured and predicted phases of these elements, in the same method. Most of those were relaxed by a learned potential and then loosely by DFT, which in a few left the potential's cell as it was.", "In our tests the cohesive energies of 22 transition metals missed by 0.4 eV per atom on average, and a compound carries its elements' errors in proportion.", "Our list of phases has no other structure of this formula, so none was compared."], "caution": "Some of these results are doubtful; see the notes after them.", "values": {"formation_energy_eV_per_atom": -1.035, "energy_above_hull_meV_per_atom": 114, "cohesive_energy_eV_per_atom": 2.96, "band_gap_eV": 0.32, "gap_is_direct": false, "least_direct_gap_eV": 0.36, "density_g_per_cm3": 4.21, "volume_Å3_per_atom": 35.56, "magnetic_order": "none", "formation_energy_with_spin_orbit_eV_per_atom": -1.024, "band_gap_with_spin_orbit_eV": 0.31, "least_direct_gap_with_spin_orbit_eV": 0.35, "dimensions_of_bonding": 3, "is_polar": false, "nearest_neighbours_Å": {"Nb–Br": 2.54, "K–Br": 3.28, "Hg–Br": 3.35}, "neighbours": {"K": "6 Br at 3.28 Å", "Hg": "6 Br at 3.35 Å [HgBr₆ octahedron, angles 78 to 102°]", "Nb": "6 Br at 2.54 Å [NbBr₆ octahedron]", "Br": "1 Nb at 2.54 Å, 1 K at 3.28 Å and 1 Hg at 3.35 Å"}, "lowest_mixture_of_other_formulas": [{"formula": "K2NbBr6", "space_group": "P4/mnc", "share_of_atoms": 0.5, "formation_energy_eV_per_atom": -1.494, "structure_is_by_analogy": true}, {"formula": "NbBr4", "space_group": "C2/m", "share_of_atoms": 0.278, "formation_energy_eV_per_atom": -1.057, "structure_is_from": "the Materials Project"}, {"formula": "HgBr", "space_group": "I4/mmm", "share_of_atoms": 0.222, "formation_energy_eV_per_atom": -0.492, "structure_is_from": "the Materials Project"}], "energy_above_that_mixture_meV_per_atom": 114}, "structure": {"cell": {"a": 7.919, "c": 11.787}, "sites": [["K", "2c", "1/3", "2/3", 0.25], ["Hg", "2b", 0, 0, 0], ["Nb", "2d", "2/3", "1/3", 0.25], ["Br", "12i", 0.0688, 0.4102, 0.6247]], "relaxed_in": "r²SCAN+rVV10", "before_relaxation": {"source": "a calculated one from the Alexandria database", "space_group": "P-31c", "cell": {"a": 8.154, "c": 13.048}, "sites": [["K", "2c", "1/3", "2/3", 0.25], ["Hg", "2b", 0, 0, 0], ["Nb", "2d", "2/3", "1/3", 0.25], ["Br", "12i", 0.0724, 0.4196, 0.6353]]}}, "notes_on_the_results": {"notes": ["DFT reaches this structure both by itself and after a learned potential has taken the relaxation's first steps. No distortion of lower symmetry was looked for, except any that an order of spins or orbitals brings, so the crystal may be unstable against one.", "With a gap as narrow as this crystal's, r²SCAN+rVV10 can put the wrong valley lowest, as it does in Ge.", "Through its 6 Br, Hg shares corners with 6 Nb. Through its 6 Br, Nb shares corners with 6 Hg. That count leaves out K.", "The formation energy is relative to bcc K, solid Hg, bcc Nb and solid Br₂.", "No moments survive from a start with parallel spins.", "The band gap is indirect, from Γ to M. The least direct gap lies at Γ.", "Spin–orbit coupling changes the gap by at most a third, and on average narrows the direct gaps by under a third of the least one, so the bands are taken not to be inverted by it.", "In r²SCAN+rVV10, a gap as narrow as this crystal's is often half the real one, or less."], "on_the_method": {"known_error": "On compounds with a large volume per atom in our tests, it missed measured formation enthalpies by 0.06 eV per atom and volumes by 1.7% on average. Its competing phases and elements may have used any of our builds. Put on one zero, their energies agreed within 0.13 meV per atom in nine of ten, but about one magnetic run in fifty ended in another state."}}, "run_times": {"relaxation_and_ground_state": ["The learned potential PET-MAD, first guess at the structure, which DFT may not use (18 atoms): 14 s on 4 vCPUs (AMD EPYC).", "Our DFT code, r²SCAN+rVV10 single point, 5 runs (18 atoms): from 17 s (24 k-points, light settings) to 35 s (24 k-points, spin-polarised, light settings) on 4 vCPUs (Intel Xeon), summing to 2.0 min.", "Our DFT code, r²SCAN+rVV10 single point, 2 runs (18 atoms, 96 k-points): 5 to 13 s each on 16 vCPUs.", "Our DFT code, r²SCAN+rVV10 relaxation, 4 runs (18 atoms): from 11 s (81 k-points, 2 steps) to 30 s (24 k-points, 7 steps) on 16 vCPUs (Intel Xeon), summing to 70 s.", "Our DFT code, r²SCAN+rVV10 single point with band energies, 2 runs (18 atoms, 48 k-points): 11 s (bands at 21 k-points) and 15 s (bands at 51 k-points) on 16 vCPUs (Intel Xeon).", "Our DFT code, r²SCAN+rVV10+SOC single point with band energies, 2 runs (18 atoms, 24 k-points): 18 s (bands at 8 k-points) and 30 s (with a search for the band edges over many further k-points) on 16 vCPUs (Intel Xeon).", "Together these used 52 vCPU-minutes."]}}